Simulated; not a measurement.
{"formula": "C17H12ClNO", "space_group": "P-1", "property": "electric field gradients and quadrupole couplings", "method": {"name": "r²SCAN+rVV10", "program": "dft", "known_error": "In our tests on 74 crystals, 83 quadrupole couplings of various elements lay typically 10% from the measured ones, and within 25% four times in five, though small ones can be far off."}, "notes": ["The gradients are for atoms at rest. Vzz is the tensor's principal value of largest size. A coupling is the size of eQVzz/h, for the isotope's tabulated quadrupole moment Q (Stone, IAEA, INDC(NDS)-0833, 2021). A site's number counts its element's sites in the structure's order.", "Our tests had no ²H, and no ¹⁴N in a molecule. Where water or a CH₃, NH₃ or NH₄ group turns, a measured coupling is an average, and can be far smaller.", "The remaining notes are on the crystal's structure and ground state.", "In a crystal of molecules, the gap in r²SCAN+rVV10 was typically 35 to 45% narrower than by G₀W₀ in our tests."], "caution": "Some of these results are doubtful; see the notes after them.", "values": {"sites": {"C1": {"Vzz_1e21_V_per_m2": 2.83, "asymmetry": 0.3}, "C2": {"Vzz_1e21_V_per_m2": 2.7, "asymmetry": 0.21}, "C3": {"Vzz_1e21_V_per_m2": 2.88, "asymmetry": 0.13}, "C4": {"Vzz_1e21_V_per_m2": 2.95, "asymmetry": 0.28}, "C5": {"Vzz_1e21_V_per_m2": 3.28, "asymmetry": 0.58}, "C6": {"Vzz_1e21_V_per_m2": 2.7, "asymmetry": 0.19}, "C7": {"Vzz_1e21_V_per_m2": 1.87, "asymmetry": 0.76}, "C8": {"Vzz_1e21_V_per_m2": 3.04, "asymmetry": 0.16}, "C9": {"Vzz_1e21_V_per_m2": 2.52, "asymmetry": 0.21}, "C10": {"Vzz_1e21_V_per_m2": 3.02, "asymmetry": 0.19}, "C11": {"Vzz_1e21_V_per_m2": 3.13, "asymmetry": 0.29}, "C12": {"Vzz_1e21_V_per_m2": 3.08, "asymmetry": 0.04}, "C13": {"Vzz_1e21_V_per_m2": 2.51, "asymmetry": 0.22}, "C14": {"Vzz_1e21_V_per_m2": 2.68, "asymmetry": 0.16}, "C15": {"Vzz_1e21_V_per_m2": 2.92, "asymmetry": 0.18}, "C16": {"Vzz_1e21_V_per_m2": -2.84, "asymmetry": 0.01}, "C17": {"Vzz_1e21_V_per_m2": -3.46, "asymmetry": 0.85}, "H1": {"Vzz_1e21_V_per_m2": 2.85, "asymmetry": 0.07, "isotope": "2H", "quadrupole_coupling_size_MHz": 0.197, "highest_NQR_line_MHz": 0.151}, "H2": {"Vzz_1e21_V_per_m2": 2.94, "asymmetry": 0.06, "isotope": "2H", "quadrupole_coupling_size_MHz": 0.203, "highest_NQR_line_MHz": 0.155}, "H3": {"Vzz_1e21_V_per_m2": 2.85, "asymmetry": 0.07, "isotope": "2H", "quadrupole_coupling_size_MHz": 0.197, "highest_NQR_line_MHz": 0.151}, "H4": {"Vzz_1e21_V_per_m2": 2.89, "asymmetry": 0.06, "isotope": "2H", "quadrupole_coupling_size_MHz": 0.2, "highest_NQR_line_MHz": 0.153}, "H5": {"Vzz_1e21_V_per_m2": 2.89, "asymmetry": 0.07, "isotope": "2H", "quadrupole_coupling_size_MHz": 0.2, "highest_NQR_line_MHz": 0.153}, "H6": {"Vzz_1e21_V_per_m2": 2.82, "asymmetry": 0.08, "isotope": "2H", "quadrupole_coupling_size_MHz": 0.195, "highest_NQR_line_MHz": 0.15}, "H7": {"Vzz_1e21_V_per_m2": 2.85, "asymmetry": 0.06, "isotope": "2H", "quadrupole_coupling_size_MHz": 0.197, "highest_NQR_line_MHz": 0.151}, "H8": {"Vzz_1e21_V_per_m2": 2.86, "asymmetry": 0.05, "isotope": "2H", "quadrupole_coupling_size_MHz": 0.198, "highest_NQR_line_MHz": 0.151}, "H9": {"Vzz_1e21_V_per_m2": 2.9, "asymmetry": 0.06, "isotope": "2H", "quadrupole_coupling_size_MHz": 0.2, "highest_NQR_line_MHz": 0.153}, "H10": {"Vzz_1e21_V_per_m2": 2.8, "asymmetry": 0.07, "isotope": "2H", "quadrupole_coupling_size_MHz": 0.194, "highest_NQR_line_MHz": 0.149}, "H11": {"Vzz_1e21_V_per_m2": 3.1, "asymmetry": 0.19, "isotope": "2H", "quadrupole_coupling_size_MHz": 0.214, "highest_NQR_line_MHz": 0.171}, "H12": {"Vzz_1e21_V_per_m2": 2.9, "asymmetry": 0.07, "isotope": "2H", "quadrupole_coupling_size_MHz": 0.2, "highest_NQR_line_MHz": 0.154}, "O": {"Vzz_1e21_V_per_m2": -15.1, "asymmetry": 0.32, "isotope": "17O", "quadrupole_coupling_size_MHz": 9.34, "highest_NQR_line_MHz": 2.75}, "N": {"Vzz_1e21_V_per_m2": -6.86, "asymmetry": 0.42, "isotope": "14N", "quadrupole_coupling_size_MHz": 3.39, "highest_NQR_line_MHz": 2.9}, "Cl": {"Vzz_1e21_V_per_m2": 34.5, "asymmetry": 0.08, "Vzz_axis": "towards a neighbouring C", "isotope": "35Cl", "quadrupole_coupling_size_MHz": 68.1, "highest_NQR_line_MHz": 34.1}}}, "structure": {"cell": {"a": 5.042, "b": 10.343, "c": 13.203, "alpha": 72.76, "beta": 80.87, "gamma": 82}, "sites": [["C", "2i", 0.049, 0.1365, 0.1611], ["C", "2i", 0.0516, 0.0629, 0.6873], ["C", "2i", 0.0833, 0.9833, 0.7944], ["C", "2i", 0.1111, 0.983, 0.3706], ["C", "2i", 0.1541, 0.2717, 0.5345], ["C", "2i", 0.1857, 0.5023, 0.3294], ["C", "2i", 0.1933, 0.1815, 0.6432], ["C", "2i", 0.2047, 0.1779, 0.2198], ["C", "2i", 0.2108, 0.5806, 0.2236], ["C", "2i", 0.2352, 0.1003, 0.3253], ["C", "2i", 0.2501, 0.0245, 0.8534], ["C", "2i", 0.361, 0.2152, 0.7026], ["C", "2i", 0.3485, 0.537, 0.8082], ["C", "2i", 0.3739, 0.6147, 0.7023], ["C", "2i", 0.3883, 0.1371, 0.8082], ["C", "2i", 0.3939, 0.4042, 0.3672], ["C", "2i", 0.4428, 0.5603, 0.1558], ["H", "2i", 0.0232, 0.1955, 0.0797], ["H", "2i", 0.0047, 0.5169, 0.3822], ["H", "2i", 0.0505, 0.6575, 0.1943], ["H", "2i", 0.1372, 0.9245, 0.4517], ["H", "2i", 0.1689, 0.5524, 0.8619], ["H", "2i", 0.2122, 0.6906, 0.673], ["H", "2i", 0.2709, 0.9634, 0.9348], ["H", "2i", 0.304, 0.2705, 0.186], ["H", "2i", 0.3598, 0.1332, 0.371], ["H", "2i", 0.4698, 0.3048, 0.6688], ["H", "2i", 0.4378, 0.7103, 0.4978], ["H", "2i", 0.5196, 0.1664, 0.8532], ["O", "2i", 0.0686, 0.7008, 0.4983], ["N", "2i", 0.3809, 0.3224, 0.4738], ["Cl", "2i", 0.4729, 0.6601, 0.0237]], "relaxed_in": "r²SCAN+rVV10", "starting_structure": "a measured one from the Crystallography Open Database"}, "ground_state": {"method": "r²SCAN+rVV10", "program": "dft", "energy_above_hull_meV_per_atom": 216, "magnetic_order": "none"}, "notes_on_the_results": {"notes": ["By Löwdin's projections, Cl's p orbital along the axis of Vzz holds 1.28 electrons, and the two across it 1.94 each on average. These counts move charge from anions to cations, so they compare only between sites with like neighbours, and to about 0.03 electron. In our tests such counts followed large changes of a gradient, but not always those of about 10%.", "Where the asymmetry is near 1, Vzz's sign and axis say little."]}, "run_times": {"this_property": ["r²SCAN+rVV10 single point with electric field gradients (64 atoms, 72 k-points): 60 s on 16 vCPUs (Intel Xeon).", "r²SCAN+rVV10 single point (64 atoms, 72 k-points): 1.7 min on 16 vCPUs (Intel Xeon).", "Together these used 43 vCPU-minutes."]}}